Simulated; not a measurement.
{"formula": "K2Mg(CO3)2", "space_group": "R-3m", "property": "relaxed structure and ground state", "method": {"name": "vdW-DF-cx", "program": "VASP 6.6.1", "in_general": "The crystal is relaxed with density functional theory in VASP, a plane-wave PAW code, using vdW-DF-cx, a nonlocal van der Waals functional, with spin. DFT starts from a learned potential's guess (PET-MAD or PET-OMat) where that lies near the starting structure, and from the starting structure too where the guess goes far. A few collinear magnetic orders are tried wherever a moment survives, and the relaxation keeps the starting symmetry unless such an order lowers it. All this is at 0 K, for perfectly ordered crystals, without zero-point energy, spin–orbit coupling or a Hubbard U. VASP gives the energies, forces and stresses, and our own optimiser moves the atoms and the cell, with the stress corrected for the finite cutoff."}, "values": {"volume_Å3_per_atom": 12.05, "density_g_per_cm3": 2.79, "formation_energy_eV_per_atom": -2.002, "band_gap_eV": 4.13, "least_direct_gap_eV": 4.13, "magnetic_order": "none"}, "structure": {"cell": {"a": 5.18, "c": 17.103}, "sites": [["K", "6c", 0, 0, 0.2115], ["Mg", "3a", 0, 0, 0], ["C", "6c", 0, 0, 0.4047], ["O", "18h", 0.1446, 0.8554, 0.594]], "relaxed_in": "vdW-DF-cx", "starting_structure": "a calculated one from the Materials Project", "before_relaxation": {"space_group": "R-3m", "cell": {"a": 5.16, "c": 17.102}, "sites": [["K", "6c", 0, 0, 0.2105], ["Mg", "3a", 0, 0, 0], ["C", "6c", 0, 0, 0.4041], ["O", "18h", 0.1446, 0.8554, 0.5947]]}}, "notes_on_the_results": {"notes": ["Relaxed K₂Mg(CO₃)₂: space group R-3m, 11 atoms in the primitive cell, 12.05 Å³ per atom, 2.79 g/cm³", "Neighbours: K has 9 O (6 at 2.73 and 3 at 2.92 Å) and 4 C (3 at 3.11 and 1 at 3.30 Å) [3 more O at 3.57 Å]. Mg has 6 O at 2.10 Å [MgO₆ octahedron]. C has 3 O at 1.30 Å and 4 K (3 at 3.11 and 1 at 3.30 Å). O has 1 C at 1.30 Å, 1 Mg at 2.10 Å and 3 K (2 at 2.73 and 1 at 2.92 Å). The shortest K–K distance is 3.36 Å and K–Mg 3.62 Å.", "Formation energy: −2.002 eV per atom, from bcc K (space group Im-3m), hcp Mg (space group P6_3/mmc), graphite (space group P6_3/mmc) and O₂ molecules.", "Magnetism: no moments survive from a start with parallel spins.", "Band gap (vdW-DF-cx): 4.13 eV, direct, at Γ."]}, "run_times": {"this_calculation": ["VASP, vdW-DF-cx single point, 2 runs (11 atoms): 28 s (50 k-points, spin-polarised, light settings) and 46 s (196 k-points) on 16 vCPUs (Intel Xeon).", "The learned potential PET-OMat, finite-difference Hessian to precondition DFT's relaxation (11 atoms): 15 s on 4 vCPUs (AMD EPYC).", "VASP, vdW-DF-cx relaxation (11 atoms, 50 k-points, 3 steps): 63 s on 16 vCPUs (Intel Xeon).", "VASP, vdW-DF-cx single point with band energies (11 atoms, 108 k-points, bands at 68 k-points): 81 s on 16 vCPUs (AMD EPYC).", "Together these used 59 vCPU-minutes."]}}